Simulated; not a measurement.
{"formula": "CaMn2P2", "space_group": "P-3m1", "property": "surface energy and band edges", "of": {"face": "(1 0 -1 1)", "termination": "Mn, with P at 0.72 Å beneath it as cut"}, "method": {"name": "r²SCAN on a slab, with HSE06 for the band edges that are marked so", "program": "dft", "known_error": "Magnets with a gap are untested, and on ten faces of other crystals ionisation energies were on average 0.8 eV too low in r²SCAN and 0.4 eV off in HSE06, and up to 1.7 and 1.1 too low."}, "notes": ["The slab was started in the crystal's magnetic order, and no other was tried at the face.", "The moments are sizes, for each element's outermost atoms, however deep those lie. Each is within a sphere whose radius is about 0.4 of its atom's shortest bond, so a change in that bond at the face changes the value by that alone.", "The cut breaks 6.4 Ca–P (2.97 Å), 6.4 Mn–P (2.45 Å) and 3.2 Mn–Mn (2.89 Å) bonds per nm², for the two new faces together.", "The slab's atoms weren't shaken in DFT, so any distortion that orders the orbitals at the face may have been missed. In our tests with a U on six faces whose ions have a choice of orbitals, shaking lowered two surface energies, by 12 and 23%.", "The slab is bare and stoichiometric. A learned potential (PET-OMat) chose its cut and starting positions, from which r²SCAN relaxed it, with its middle held. A reconstruction may have been missed.", "The remaining notes are on the crystal's structure and ground state.", "r²SCAN can choose the wrong magnetic order, or give one to a crystal that really has none."], "caution": "The crystal's structure or ground state is in some doubt; see the notes after the results.", "structure": {"cell": {"a": 4.05, "c": 6.836}, "sites": [["Ca", "1a", 0, 0, 0], ["Mn", "2d", "1/3", "2/3", 0.3737], ["P", "2d", "1/3", "2/3", 0.734]], "relaxed_in": "r²SCAN", "starting_structure": "a calculated one from the Materials Project", "slab": {"atoms": 120, "thickness_A": 18.8, "surface_cell": {"a": 8.08, "b": 15.36, "gamma": 90.0}}}, "values": {"surface_energy_J_per_m2": 0.76, "ionisation_energy_eV": 3.82, "electron_affinity_eV": 2.91, "ionisation_energy_hse06_eV": 4.08, "electron_affinity_hse06_eV": 2.54, "gap_at_face_eV": 0.91, "tensile_surface_stress_averaged_over_directions_N_per_m": 0.4, "outer_atoms_move_out_from_slab_middle_A": {"Mn": -0.27}, "moment_within_spheres_of_topmost_atoms_μB": {"Mn": 3.91}, "their_moment_within_spheres_in_the_crystal_μB": {"Mn": 3.84}}, "ground_state": {"method": "r²SCAN", "program": "dft", "energy_above_hull_meV_per_atom": 0, "magnetic_order": "antiferromagnetic"}, "notes_on_the_results": {"notes": ["The remaining notes are on the crystal's structure and ground state.", "In its magnetic order, a distortion strains the crystal by up to 0.3% and shifts atoms by up to 0.03 Å, which is averaged out in the structure that is given.", "Without a U, the gap in r²SCAN of a compound with moments on an open d shell can be several times too narrow."]}, "run_times": {"this_property": ["The learned potential PET-OMat, first guess at the structure, which DFT may not use (20 atoms): 9 s on 4 vCPUs (Intel Xeon).", "The learned potential PET-OMat, screening and relaxations of candidate slabs, 4 runs: from 35 s (at most 96 atoms, 1 face) to 2.5 min (at most 96 atoms, 8 faces) on 16 vCPUs (Intel Xeon), summing to 6.4 min.", "r²SCAN relaxation in a fixed cell, 6 runs (spin-polarised, cell with vacuum): from 52 s (40 atoms, 9 k-points, 8 steps) to 2.2 min (120 atoms, 6 k-points, 3 steps) on 16 vCPUs (AMD EPYC), summing to 8.4 min.", "r²SCAN single point, 15 runs (spin-polarised): from 13 s (20 atoms, 80 k-points) to 4.8 min (60 atoms, 56 k-points, cell with vacuum) on 16 vCPUs (AMD EPYC), summing to 22 min.", "r²SCAN single point with band energies, 4 runs (spin-polarised): from 13 s (20 atoms, 50 k-points, bands at 1 k-point) to 6.2 min (120 atoms, 8 k-points, bands at 14 k-points, cell with vacuum) on 16 vCPUs (AMD EPYC), summing to 14 min.", "r²SCAN single point with band energies (20 atoms, 3×3×3 k-mesh, bands at 1 k-point, spin-polarised): 18 s on 4 vCPUs (AMD EPYC).", "HSE06 single point with band energies (20 atoms, 3×3×3 k-mesh, bands at 4 k-points, spin-polarised): 83 s on 16 vCPUs (AMD EPYC).", "HSE06 single point, 2 runs (40 atoms, 6 k-points, spin-polarised, cell with vacuum): 54 to 73 min each on 16 vCPUs (AMD EPYC).", "HSE06 single point (80 atoms, 4 k-points, spin-polarised, cell with vacuum): 2.0 h on 32 vCPUs (AMD EPYC).", "Together these used 111 vCPU-hours.", "These runs were for 4 cuts of its faces together."]}}